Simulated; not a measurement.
{"formula": "YMn6Ge6", "space_group": "P6/mmm", "property": "magnetic ground state among collinear orders", "method": {"name": "r²SCAN", "program": "dft", "known_error": "On metals of V to Ni other than oxides and halides in our tests, it told rightly whether a magnet has a net moment or is an antiferromagnet in 82 of 96, made strong magnets' net moments 14% too large on average, and gave moments to 13 of 22 that have no magnetic order. Its competing phases and elements may have used one too. Put on one zero, their energies agreed within 0.13 meV per atom in nine of ten, but about one magnetic run in fifty ended in another state."}, "notes": ["The moments are spins alone, and a site's is that within a sphere whose radius is about 0.4 of its atom's shortest bond.", "A label such as Ge2 counts that element's sites, in the structure's order.", "r²SCAN can give a metal moments that are too large, or that the real one lacks, and can choose the wrong order."], "caution": "Some of these results are doubtful; see the notes after them.", "values": {"magnetic_order": "antiferromagnetic", "kind_of_order_is_decided_in_this_method": true, "net_moment_μB_per_formula_unit": 0.0, "site_moments_μB": {"Mn": [2.46, -2.46], "Ge2": [0.15, -0.15], "Ge3": [0.14, -0.14]}, "list_of_orders": [{"order": "the ground state's order (spins opposed in none of the Mn–Mn pairs at 2.58 Å, none at 4.05 Å and all at 4.12 Å)", "energy_meV_per_magnetic_atom": -17.4}, {"order": "parallel spins", "energy_meV_per_magnetic_atom": 0}, {"order": "spins opposed in none of the Mn–Mn pairs at 2.58 Å, all at 4.05 Å and none at 4.12 Å", "energy_meV_per_magnetic_atom": 19.9}, {"order": "spins opposed in none of the Mn–Mn pairs at 2.58 Å, all at 4.05 Å and all at 4.12 Å", "energy_meV_per_magnetic_atom": 26}]}, "structure": {"cell": {"a": 5.183, "c": 8.145}, "sites": [["Y", "1a", 0, 0, 0], ["Mn", "6i", 0.5, 0, 0.2517], ["Ge", "2c", "1/3", "2/3", 0], ["Ge", "2d", "1/3", "2/3", 0.5], ["Ge", "2e", 0, 0, 0.3448]], "relaxed_in": "r²SCAN", "starting_structure": "a calculated one from the Materials Project"}, "ground_state": {"method": "r²SCAN", "program": "dft", "energy_above_hull_meV_per_atom": 36}, "notes_on_the_results": {"notes": ["By their coarse meshes of k-points, the list's energies can be several meV off.", "Spins are parallel out to 4.04 Å, and opposed in all of the Mn–Mn pairs at 4.10 Å and in none at 4.49 Å. The spins form (001) layers 4.1 Å apart, two up and two down.", "This is the lowest state found from 19 collinear starts. The list's distances and energies, per Mn, are from rougher runs with fewer k-points, on the structure relaxed from parallel spins. With the two compared states relaxed and with the full k-points, this state lies 18.4 meV per Mn below parallel spins. The list leaves out further states, from +73 up."]}}